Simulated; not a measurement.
{"formula": "K2PaSe3", "space_group": "C2/m", "property": "lattice thermal conductivity", "of": {"temperature_K": 600}, "method": {"name": "the phonons' Boltzmann equation with three-phonon, four-phonon and isotope scattering but none by spins, and wave-like tunnelling between branches, on forces from r²SCAN+rVV10", "program": "The DFT code, phono3py 4.13 and FourPhonon 1.3, with our own scripts for the force constants", "known_error": "In our test of r²SCAN near 300 K on 7 crystals with such strongly damped phonons, it was typically a factor of 1.4 from the measured value, and mostly too low. None of those was a metal or a magnet, or held hydrogen."}, "notes": ["The crystal is taken as perfectly ordered, and any mixing of its elements on one kind of site, as in a solid solution, would usually lower the conductivity, and greatly if their masses differ widely.", "The conductivity is a mean over directions, for the perfect lattice as it is at 0 K, whether or not that survives to this temperature.", "The force constants were fitted to the forces in 118 randomly displaced supercells, with Born charges found by perturbation theory with PBEsol+U, on the crystal as relaxed in that, with a U of 4 eV on Pa.", "The forces are those of the antiferromagnetic state that was calculated, at 0 K. Heat that the spins carry is left out, and so is their scattering of phonons. That scattering would lower the lattice's part, above all where the spins are disordered. In our test at 300 K, MnF₂, MnO and MnTe, and NiO and Fe₂O₃ with a U, came out at 0.7 to 1.4 times their measured conductivities, but Cr₂O₃ at 3.4 times.", "The strongest bonds set the cubic forces' share, which says little of a loosely held atom.", "The carriers' medians are weighted by the heat that each mode carries, and that of the free path needn't be the product of the other two. These medians follow whichever modes still carry the heat, so more scattering can raise them.", "Branches are counted from the lowest at each wavevector.", "The phonons' mesh has 810 wavevectors, and a listed mode's share of the heat is that of all its equivalent wavevectors together. The modes nearest Γ also stand for the longer waves that the mesh misses, so their shares, and those of the lowest frequencies, depend on the mesh. The four-phonon rates are sampled at random, so the lifetime and share of a mode that is scattered mostly that way can be far off.", "Tunnelling between branches is in the conductivity, and is left out of the shares of the heat and of the medians.", "An element's sites are numbered in the order in which the structure lists them.", "The heat capacity and the diffusivity too are the vibrations' alone.", "Pa is taken as one isotope, and the defects that radioactive decay leaves in a real crystal, which lower its conductivity, are left out.", "Wavevectors q are in the reciprocal axes of the conventional cell.", "The vibrations are calculated without spin–orbit coupling, which can shift them with such heavy atoms.", "The remaining notes are on the crystal's structure and ground state.", "Few compounds of Pa have been made, so a missing competing phase is likelier than usual.", "A partly filled 5f shell has several states in r²SCAN, and a calculation can end in one that is up to 0.1 eV per atom above the lowest, with another gap and another ranking of the magnetic orders.", "r²SCAN puts the filled 5f levels of protactinium too high and the empty ones too low, so the real gap may be much wider than r²SCAN's.", "With spin–orbit coupling a gap in r²SCAN+rVV10 is usually too narrow, so it needn't be nearer the real one than the gap without.", "r²SCAN+rVV10 can choose the wrong magnetic order, or give one to a crystal that really has none."], "caution": "Some of these results are doubtful; see the notes after them.", "values": {"conductivity_W_per_m_K": 0.96, "conductivity_by_axis_W_per_m_K": {"a": 1.2, "b": 1.0, "c": 0.7}, "principal_conductivities_W_per_m_K": [0.65, 1.0, 1.2], "isotopically_pure_conductivity_W_per_m_K": 0.96, "conductivity_in_100_nm_grains_W_per_m_K": 0.82, "conductivity_by_axis_within_one_100_nm_grain_W_per_m_K": {"a": 1.0, "b": 0.89, "c": 0.61}, "frequency_below_which_heat_is_carried_in_100_nm_grains_cm-1": {"50%": 40, "90%": 96}, "percent_of_heat_by_the_lowest_three_branches_in_100_nm_grains": 71, "lattice_thermal_diffusivity_mm2_per_s": 0.73, "isochoric_heat_capacity_MJ_per_m3_K": 1.32, "heat_carriers": {"median_free_path_nm": 11, "median_speed_km_per_s": 1.7, "median_lifetime_ps": 6.2, "percent_of_heat_capacity_that_carries_half_the_heat": 1.7}, "frequency_below_which_heat_is_carried_cm-1": {"50%": 37, "90%": 87}, "percent_of_heat_by_frequency_cm-1": {"0 to 20": 21, "20 to 40": 35, "40 to 60": 22, "60 to 80": 10, "80 to 100": 4, "100 to 120": 2, "120 to 140": 1, "over 140": 4}, "percent_of_heat_by_branch": {"1": 29, "2": 21, "3": 25, "4": 5, "5": 3, "6": 3, "7 to 36": 14}, "modes_that_carry_the_most_heat": [{"branch": 3, "at": "q = (1/9, 0, 0)", "equivalent_wavevectors": 2, "frequency_cm-1": 18, "speed_km_per_s": 3.5, "lifetime_ps": 42, "percent_of_heat": 3.2}, {"branch": 1, "at": "q = (1/9, 0, −1/9)", "equivalent_wavevectors": 2, "frequency_cm-1": 10, "speed_km_per_s": 1.8, "lifetime_ps": 100, "percent_of_heat": 2.0}, {"branch": 1, "at": "q = (0, 1/5, 1/9)", "equivalent_wavevectors": 4, "frequency_cm-1": 13, "speed_km_per_s": 2.0, "lifetime_ps": 44, "percent_of_heat": 2.0}, {"branch": 3, "at": "q = (0, 0, 1/9)", "equivalent_wavevectors": 2, "frequency_cm-1": 15, "speed_km_per_s": 3.1, "lifetime_ps": 26, "percent_of_heat": 1.5}, {"branch": 3, "at": "q = (0, 1/5, 0)", "equivalent_wavevectors": 2, "frequency_cm-1": 19, "speed_km_per_s": 3.6, "lifetime_ps": 16, "percent_of_heat": 1.4}, {"branch": 1, "at": "q = (0, 1/5, 0)", "equivalent_wavevectors": 2, "frequency_cm-1": 9, "speed_km_per_s": 1.7, "lifetime_ps": 63, "percent_of_heat": 1.2}, {"branch": 3, "at": "q = (1/9, 1/5, −1/9)", "equivalent_wavevectors": 4, "frequency_cm-1": 26, "speed_km_per_s": 3.3, "lifetime_ps": 9.8, "percent_of_heat": 1.2}, {"branch": 1, "at": "q = (1/9, 0, 1/9)", "equivalent_wavevectors": 2, "frequency_cm-1": 15, "speed_km_per_s": 1.9, "lifetime_ps": 61, "percent_of_heat": 1.1}], "heat_capacity_weighted_anharmonic_linewidth_percent_of_frequency": 4.5, "that_linewidth_without_four_phonon_scattering_percent": 2.4, "cubic_forces_at_classical_thermal_displacements_percent_of_harmonic": 30, "four_phonon_percent_of_heat_carrying_phonons_scattering": 16, "tunnelling_percent_of_conductivity": 18}, "structure": {"cell": {"a": 7.573, "b": 13.102, "c": 7.931, "beta": 108.7}, "sites": [["K", "2a", 0, 0, 0], ["K", "2d", 0, 0.5, 0.5], ["K", "4g", 0, 0.3448, 0], ["Pa", "4h", 0, 0.1679, 0.5], ["Se", "4i", 0.2048, 0, 0.7111], ["Se", "8j", 0.2434, 0.1839, 0.2851]], "relaxed_in": "r²SCAN+rVV10", "starting_structure": "a calculated one from the Alexandria database"}, "ground_state": {"method": "r²SCAN+rVV10", "program": "dft", "energy_above_hull_meV_per_atom": 0, "magnetic_order": "antiferromagnetic"}, "notes_on_the_results": {"notes": ["The direction of the lowest principal value lies along the normal to a and b.", "The conductivity would be 20% higher without four-phonon scattering, and unchanged in the relaxation-time approximation.", "Our own correction for the longest sound waves, which phono3py's mesh samples poorly, gives 7% of the conductivity.", "The grains' walls are taken to scatter every phonon. The conductivity in grains includes 0.17 W/(m K) of tunnelling, which was calculated again with the walls' scattering added to the modes' widths. The values by axis within one grain include tunnelling.", "Tunnelling isn't calculated again for the mean values without four-phonon scattering and with one isotope of each element, but is held at 0.17 W/(m K).", "By the fitted force constants, the lowest optical mode at Γ is 66 cm⁻¹, with 58% of its kinetic energy on Se (35% on Se2 and 23% on Se1), 32% on K (24% on K2) and 11% on Pa; and the lowest mode of the waves that double the cell, at q = (0, 0, 1/2), is 32 cm⁻¹, moving the atoms mostly along a, with 57% of its kinetic energy on Pa and 40% on Se (32% on Se2). Under 40 cm⁻¹ the fit can be off by tens of cm⁻¹, and can hide a weak instability. A mode can be low because its atoms are heavy, so these shares needn't show which atom is held most loosely.", "At 600 K its phonons are strongly damped. Heat then also shifts their frequencies, which is left out, and can change the value by a third or more.", "The fitted force constants give no imaginary phonon.", "Its harmonic spectrum, by frozen waves, isn't settled, since shifts of the atoms by about 0.003 Å changed the energy or the moments by more than harmonic forces allow. So its stability isn't known, and the same may have spoilt the numbers here.", "The remaining notes are on the crystal's structure and ground state.", "The ground state's moments on protactinium are the spins alone, without the orbital moments that spin–orbit coupling brings. The real moments on protactinium, and their order, may be quite different, or they may vanish."]}, "run_times": {"this_property": ["Drawing of randomly displaced supercells: 1 s on 4 vCPUs (Intel Xeon).", "r²SCAN+rVV10 single point, 122 runs (spin-polarised): from 18 s (36 atoms, 6 k-points) to 3.8 min (60 atoms, 12 k-points) on 16 vCPUs, summing to 2.6 h.", "PBEsol+U single point, 5 runs (12 atoms, spin-polarised): from 18 s (16 k-points, light settings) to 3.4 min (3×3×3 k-mesh) on 4 vCPUs (Intel Xeon), summing to 7.3 min.", "PBEsol+U search for the lowest filling of the orbitals, 2 runs (12 atoms, 8 k-points, spin-polarised, light settings): 22 s to 6.6 min each on 4 vCPUs (Intel Xeon).", "PBEsol+U relaxation (12 atoms, 3×3×3 k-mesh, spin-polarised, 4 steps): 79 s on 16 vCPUs (Intel Xeon).", "PBEsol+U single point with band energies, 2 runs (12 atoms, 96 k-points, spin-polarised): 69 s (bands at 18 k-points) and 82 s (bands at 68 k-points) on 16 vCPUs (Intel Xeon).", "PBEsol+U DFPT permittivity and Born charges with their ground state (12 atoms, 36 k-points, 96-point k-mesh for the field's response in a reduced basis, spin-polarised): 2.4 min on 16 vCPUs (AMD EPYC).", "phono3py and FourPhonon, phonon Boltzmann transport with three-phonon scattering and randomly sampled four-phonon processes, after a fit of force constants to given forces (12 atoms, 810 three-phonon q-points): 7.2 min on 16 vCPUs (AMD EPYC).", "Together these used 46 vCPU-hours."]}}